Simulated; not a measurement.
{"formula": "C19H15F3N2", "space_group": "P-1", "property": "orbital make-up of the electronic states", "method": {"name": "r²SCAN+rVV10, with Löwdin's projections of the states", "program": "our DFT code", "known_error": "In our tests on 61 crystals, our DFT code and VASP agreed within 0.05 eV on a centre and 1 point on a share nine times in ten, but another choice of orbitals often changes a share by 10 to 60% of itself, and typically moves a centre by 0.1 eV, or by 0.3 for an early metal's d and 0.7 for a metal's p."}, "notes": ["Our DFT code projects the states on free atoms' orbitals, made orthogonal by Löwdin's method, and our own script averages over energy, so counts and shares are approximate.", "A shell's centre is the mean energy of the middle 80% of its filled states, over all its element's atoms, and its marks are the means around their 10% and 90% points. Its count includes its share of the bonds, so a formally empty shell has one too.", "Energies are from the valence-band top, and states are counted down to −12 eV. A shell may have gaps between its marks, so its centre is a mean and needn't be a level. Weight in a distant band can pull a mark far out, and the centre too.", "The shares of the highest filled and the lowest empty state are means over any states that are degenerate with them. Those within 0.3 eV can differ, since a flatter band nearby can outweigh that state.", "The rest of the states lies in shells that aren't named, such as most elements' outer s, or in no orbital, as between the atoms.", "The remaining notes are on the crystal's structure and ground state.", "In a crystal of molecules, the gap in r²SCAN+rVV10 was typically 35 to 45% narrower than by G₀W₀ in our tests."], "caution": "Some of these results are doubtful; see the notes after them.", "structure": {"cell": {"a": 5.891, "b": 9.116, "c": 14.785, "alpha": 107.93, "beta": 90.91, "gamma": 90.42}, "sites": [["C", "2i", -0.0144, 0.4085, 0.2736], ["C", "2i", 0.0197, 0.1443, 0.9405], ["C", "2i", 0.0661, 0.4475, 0.7253], ["C", "2i", 0.064, 0.3558, 0.8694], ["C", "2i", 0.08, 0.6016, 0.2066], ["C", "2i", 0.1248, 0.6771, 0.6682], ["C", "2i", 0.1728, 0.3489, 0.2096], ["C", "2i", 0.229, 0.7485, 0.2404], ["C", "2i", 0.231, 0.4634, 0.1684], ["C", "2i", 0.2804, 0.0624, 0.6015], ["C", "2i", 0.2835, 0.1365, 0.532], ["C", "2i", 0.2898, 0.2107, 0.1868], ["C", "2i", 0.3881, 0.7151, 0.3907], ["C", "2i", 0.3906, 0.7884, 0.3202], ["C", "2i", 0.4079, 0.4431, 0.1057], ["C", "2i", 0.4406, 0.0994, 0.6746], ["C", "2i", 0.4496, 0.2475, 0.5362], ["C", "2i", 0.465, 0.1897, 0.1219], ["C", "2i", 0.4755, 0.6959, 0.9182], ["H", "2i", 0.1107, 0.9316, 0.0464], ["H", "2i", 0.1124, 0.4551, 0.9299], ["H", "2i", 0.1005, 0.2103, 1.0076], ["H", "2i", 0.1478, 0.0732, 0.894], ["H", "2i", 0.199, 0.3769, 0.6851], ["H", "2i", 0.1529, 0.975, 0.5988], ["H", "2i", 0.1587, 0.1073, 0.4746], ["H", "2i", 0.218, 0.2956, 0.8369], ["H", "2i", 0.2476, 0.1205, 0.2175], ["H", "2i", 0.2595, 0.6287, 0.3886], ["H", "2i", 0.339, 0.7146, 0.9687], ["H", "2i", 0.4371, 0.0427, 0.729], ["H", "2i", 0.4545, 0.5342, 0.0762], ["H", "2i", 0.4531, 0.3054, 0.4824], ["H", "2i", 0.4433, 0.918, 0.8973], ["N", "2i", 0.0869, 0.7507, 0.1029], ["N", "2i", 0.2263, 0.8233, 0.1791], ["F", "2i", 0.0115, 0.3161, 0.4052], ["F", "2i", 0.1717, 0.825, 0.7195], ["F", "2i", 0.3197, 0.6131, 0.6306]], "relaxed_in": "r²SCAN+rVV10", "starting_structure": "a measured one from the Crystallography Open Database"}, "values": {"filled_shells": {"C 2p": {"electrons_per_atom": 2.7, "centre_eV": -5.37, "lower_mark_eV": -10.0, "upper_mark_eV": -1.6}, "H 1s": {"electrons_per_atom": 0.7, "centre_eV": -6.09, "lower_mark_eV": -10.1, "upper_mark_eV": -3.4}, "N 2p": {"electrons_per_atom": 3.2, "centre_eV": -4.57, "lower_mark_eV": -9.4, "upper_mark_eV": -0.5}, "F 2p": {"electrons_per_atom": 5.1, "centre_eV": -6.74, "lower_mark_eV": -10.3, "upper_mark_eV": -4.9}}, "shares_within_0.3_eV_of_the_valence_band_top_percent": {"C 2p": 45, "N 2p": 43, "H 1s": 8, "the rest": 5}, "shares_within_0.3_eV_of_the_conduction_band_bottom_percent": {"C 2p": 79, "N 2p": 13, "H 1s": 1, "F 2p": 1, "the rest": 6}, "shares_of_the_highest_filled_state_percent": {"C 2p": 45, "N 2p": 43, "H 1s": 7, "the rest": 5}, "shares_of_the_lowest_empty_state_percent": {"C 2p": 78, "N 2p": 12, "H 1s": 2, "F 2p": 1, "the rest": 7}}, "ground_state": {"method": "r²SCAN+rVV10", "program": "our DFT code", "energy_above_hull_meV_per_atom": 289, "magnetic_order": "none"}, "notes_on_the_results": {"notes": ["What a shell has below the lowest energy that is counted, as in the 2s bands of N, O and F, is left out, so its count can be short. That limit may run through a band here, so the marks and centres of C 2p, H 1s and F 2p may depend on it.", "The remaining notes are on the crystal's structure and ground state.", "Its volume ends 6% smaller than in the measured structure from which it began. The calculation leaves out thermal and zero-point expansion."]}, "run_times": {"this_property": ["Our DFT code, r²SCAN+rVV10 single point with density of states (78 atoms, 45 k-points, 280-point k-mesh for the density of states): 3.1 min on 16 vCPUs (AMD EPYC)."]}}